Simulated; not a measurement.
{"formula": "ScMgCu2", "space_group": "P4/mmm", "property": "orbital make-up of the electronic states", "method": {"name": "r²SCAN, with Löwdin's projections of the states", "program": "our DFT code", "known_error": "In our tests on 61 crystals, our DFT code and VASP agreed within 0.05 eV on a centre and 1 point on a share nine times in ten, but another choice of orbitals often changes a share by 10 to 60% of itself, and typically moves a centre by 0.1 eV, or by 0.3 for an early metal's d and 0.7 for a metal's p."}, "notes": ["Our DFT code projects the states on free atoms' orbitals, made orthogonal by Löwdin's method, and our own script averages over energy, so counts and shares are approximate.", "A shell's centre is the mean energy of the middle 80% of its filled states, over all its element's atoms, and its marks are the means around their 10% and 90% points. Its count includes its share of the bonds, so a formally empty shell has one too.", "Energies are from the Fermi level, and states are counted down to −12 eV, or −17 for Sc 3d. A shell may have gaps between its marks, so its centre is a mean and needn't be a level. Weight in a distant band can pull a mark far out, and the centre too.", "Densities of states are of both spins, and are converged to about 5%, except beside narrow peaks and in dips. Those at the Fermi level are averaged over about 0.1 eV, so beside a steep edge they take in its tail.", "The d shell of Sc is wide enough to take in part of the neighbours' states, so its weight in the filled states and at the Fermi level can be too high."], "caution": "Some of these results are doubtful; see the notes after them.", "structure": {"cell": {"a": 3.189, "c": 6.387}, "sites": [["Sc", "1a", 0, 0, 0], ["Mg", "1b", 0, 0, 0.5], ["Cu", "2h", 0.5, 0.5, 0.2477]], "relaxed_in": "r²SCAN", "starting_structure": "a calculated one from the Open Quantum Materials Database"}, "values": {"filled_shells": {"Sc 3d": {"electrons_per_atom": 2.1, "centre_eV": -1.97, "lower_mark_eV": -4.1, "upper_mark_eV": -0.2}, "Cu 3d": {"electrons_per_atom": 9.8, "centre_eV": -3.27, "lower_mark_eV": -3.8, "upper_mark_eV": -2.7}}, "states_at_the_fermi_level_per_eV_per_atom": 0.51, "mean_states_per_eV_per_atom_in_ranges_from_the_fermi_level": {"−1.5 to 0 eV": 0.45, "−0.3 to 0 eV": 0.52, "0 to 0.3 eV": 0.49, "0 to 1.5 eV": 0.56}, "shares_at_the_fermi_level_percent": {"Sc 3d": 46, "Cu 3d": 9, "the rest": 45}, "states_at_the_fermi_level_per_eV_per_atom_of_its_element": {"Sc 3d": 0.92, "Cu 3d": 0.092}}, "ground_state": {"method": "r²SCAN", "program": "our DFT code", "energy_above_hull_meV_per_atom": 42, "magnetic_order": "none"}, "notes_on_the_results": {"notes": ["Within 1.5 eV of the Fermi level the density of states, per eV and atom and averaged over about 0.1 eV, is highest (0.86) at +0.80 eV. Within 1.5 eV of the Fermi level it is lowest (0.37) at −1.45 eV.", "The rest of the states lies in shells that aren't named, such as most elements' outer s, or in no orbital, as between the atoms. At the Fermi level it is so large that the named shells are a poor description. Most metals' empty p shells aren't projected on, so their neighbours' counts and shares take in part of that weight.", "The remaining notes are on the crystal's structure and ground state.", "Another structure of this formula, one built by analogy with a form of ScCu₂Zn, in space group Fm-3m, lies 32 meV per atom below the crystal."]}, "run_times": {"this_property": ["Our DFT code, r²SCAN single point with density of states (4 atoms, 726 k-points, 4,851-point k-mesh for the density of states): 43 s on 4 vCPUs (Intel Xeon)."]}}